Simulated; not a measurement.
{"formula": "Sr7Mn4O15", "space_group": "P2_1/c", "property": "magnetic ground state among collinear orders", "method": {"name": "r²SCAN+U (U = 1.7 eV on Mn)", "program": "dft", "known_error": "On oxides and halides with a U in our tests, it told rightly whether a magnet has a net moment or is an antiferromagnet in 158 of 184, missed measured ordered moments by 0.3 μB on average, and gave an order to 10 of 11 that really have none. Its competing phases and elements may have used one too. Put on one zero, their energies agreed within 0.13 meV per atom in nine of ten, but about one magnetic run in fifty ended in another state."}, "notes": ["The moments are spins alone, and a site's is that within a sphere whose radius is about 0.4 of its atom's shortest bond.", "A label such as Mn1 counts that element's sites, in the structure's order.", "In our tests on oxides, the gap in r²SCAN with a U missed measured ones by 0.5 eV on average, and was about as often too wide as too narrow."], "caution": "Some of these results are doubtful; see the notes after them.", "values": {"magnetic_order": "antiferromagnetic", "kind_of_order_is_decided_in_this_method": true, "net_moment_μB_per_formula_unit": 0.0, "site_moments_μB": {"Mn1": [2.46, -2.46], "Mn2": [2.49, -2.49]}, "list_of_orders": [{"order": "the ground state's order (spins opposed in all of the Mn1–Mn2 pairs at 2.58 Å, all at 3.68 Å, all of the Mn1–Mn1 pairs at 3.74 Å and all of the Mn2–Mn2 pairs at 5.70 Å)", "energy_meV_per_magnetic_atom": -22}, {"order": "spins opposed in all of the Mn1–Mn2 pairs at 2.58 Å, all at 3.68 Å, all of the Mn1–Mn1 pairs at 3.74 Å and none of the Mn2–Mn2 pairs at 5.70 Å", "energy_meV_per_magnetic_atom": -21}, {"order": "spins opposed in 3/4 of the Mn1–Mn2 pairs at 2.58 Å, 3/4 at 3.68 Å, all of the Mn1–Mn1 pairs at 3.74 Å and half of the Mn2–Mn2 pairs at 5.70 Å", "energy_meV_per_magnetic_atom": -18.9}, {"order": "parallel spins", "energy_meV_per_magnetic_atom": 0}]}, "structure": {"cell": {"a": 6.821, "b": 9.629, "c": 10.378, "beta": 91.85}, "sites": [["Sr", "2a", 0, 0, 0], ["Sr", "4e", 0.1493, 0.1497, 0.303], ["Sr", "4e", 0.3223, 0.0026, 0.6677], ["Sr", "4e", 0.4982, 0.6859, 0.4655], ["Mn", "4e", 0.0758, 0.666, 0.9259], ["Mn", "4e", 0.2784, 0.6693, 0.7212], ["O", "2c", 0, 0, 0.5], ["O", "4e", 0.007, 0.6008, 0.7537], ["O", "4e", 0.1629, 0.245, 0.5479], ["O", "4e", 0.1784, 0.6754, 0.3377], ["O", "4e", 0.1831, 0.7246, 0.083], ["O", "4e", 0.3372, 0.5818, 0.8842], ["O", "4e", 0.3396, 0.5185, 0.6237], ["O", "4e", 0.476, 0.2473, 0.7879]], "relaxed_in": "r²SCAN+U (U = 1.7 eV on Mn)", "starting_structure": "a calculated one from the Materials Project"}, "ground_state": {"method": "r²SCAN+U", "program": "dft", "energy_above_hull_meV_per_atom": 0}, "notes_on_the_results": {"notes": ["By their coarse meshes of k-points, the list's energies can be several meV off.", "Spins are opposed in all of the Mn1–Mn2 pairs at 2.57 Å and in all at 3.68 Å. The spins form alternating (1 0 −2) layers, 1.6 to 2.6 Å apart. The pairs that O bridges at over 140° are Mn–O–Mn at 3.68 Å (164°) and 3.71 Å (180°), all opposed.", "This is the lowest state found from 53 collinear starts. The list's distances and energies, per Mn, are from rougher runs with fewer k-points, on the structure relaxed from parallel spins. With the two compared states relaxed and with the full k-points, this state lies 25 meV per Mn below parallel spins. The list leaves out further states, from −17.2 up."]}}